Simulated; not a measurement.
{"formula": "LaCuOS", "space_group": "P4/nmm", "property": "point defect", "of": {"defect": "interstitial H"}, "method": {"name": "r²SCAN supercell at one k-point, searched from several starting structures in PBEsol, corrected for its size, and set against HSE06's band edges", "program": "VASP 6.6.1, with our DFT code for the band edges and the permittivity, and pydefect 0.10.1 for the correction", "known_error": "Hydrogen's levels were 0.07 eV from measured ones on average in eight semiconductors; formation energies were 0.5 eV off for Schottky and Frenkel pairs, nearly all in halides, and a like calculation of neutral oxygen vacancies was 0.8 eV off."}, "notes": ["Charges from +1 to −1 were calculated, in a supercell of 64 atoms whose images lie 11.3 Å apart. There, at one mean-value k-point, away from Γ, VASP relaxed twelve defect structures with PBEsol, and then, with r²SCAN, the best at each charge that the defect held. A relaxation stops, often at its first step in the second functional, once it is predicted to gain under 4 meV more in the first or 8 meV in the second, and that gain is counted. One that runs out of steps may have up to 50 meV left. The size correction (after Kumagai and Oba) uses a static permittivity of 17 to 23 by axis.", "H₂ is taken as no richer than at 1000 K and 1 bar, and all else is at 0 K. Steam and hydrogen's other gaseous compounds are counted only as solids at 0 K, so in a crystal that hydrogen reduces easily the true formation energy is higher.", "Only its likeliest places were calculated, so a lower one may have been missed. Only the nearest neighbours are listed, so longer bonds may be left out. HSE06 often makes so wide a gap too narrow, by a few tenths of an eV or, in the widest, by over 2 eV, so levels may lie further from one edge or both than is given, and one just inside the true gap may be missed. The edges' error also passes into the formation energies of charged states, and of those with a shallow or localised carrier.", "The remaining notes are on the crystal's structure and ground state.", "r²SCAN puts Cu's and Ag's filled d levels too high, so such a compound's gap is typically 0.6 to 1.1 eV too narrow, and can close."], "caution": "Some of these results are doubtful; see the notes after them.", "values": {"host_band_gap_eV": 2.89, "stable_charges": [1, -1], "transition_levels": [{"charges": "+1/-1", "above_valence_band_eV": 1.51, "below_conduction_band_eV": 1.38}], "formation_energy_with_fermi_level_at_valence_band_top_eV": {"+1": 0.61, "0": 2.55, "-1": 3.63}, "formation_energy_with_fermi_level_in_mid_gap_eV": 2.06, "growth_for_these_energies": {"favours_the_defect": "most", "chemical_potentials_from_elements_at_0_K_eV": {"H": -0.71}, "in_equilibrium_with": ["H₂ gas at 1000 K and 1 bar"]}, "capture_of_a_carrier": {"charge_before": 0, "captures": "electron", "zero_phonon_line_eV": 1.81, "relaxation_energy_eV": 0.49, "mean_phonon_energy_meV": 68, "huang_rhys_factor": null, "classical_barrier_to_nonradiative_capture_eV": 0.89, "emission_peak_if_radiative_eV": 1.32, "emission_width_at_300_K_eV": 0.46}}, "structure": {"origin_choice": 2, "cell": {"a": 3.98, "c": 8.536}, "sites": [["La", "2c", 0.25, 0.25, 0.3515], ["Cu", "2a", 0.75, 0.25, 0], ["O", "2b", 0.75, 0.25, 0.5], ["S", "2c", 0.25, 0.25, 0.8419]], "relaxed_in": "r²SCAN", "starting_structure": "a measured one from the Crystallography Open Database"}, "ground_state": {"method": "r²SCAN", "program": "our DFT code", "energy_above_hull_meV_per_atom": 0, "magnetic_order": "none"}, "notes_on_the_results": {"notes": ["Aligned by the mean electrostatic potential, HSE06's valence-band top lies 0.67 eV below r²SCAN's, and its conduction-band bottom 0.27 eV above r²SCAN's, whose gap is 1.96 eV with the supercell's settings. Unless it is said below, a deep level stays put while those edges move, so its depth changes by that edge's shift.", "The level (+1/−1) takes more than one electron at once (negative U), and there the charge 0 lies 0.43 eV higher.", "At a charge of +1, it has 1 O at 0.98 Å. At a charge of −1, it has 1 Cu at 1.60 Å and 2 La at 2.36 Å.", "At a charge of 0 the defect can capture an electron from the conduction-band bottom, which frees 1.81 eV. The atoms then move, by 2.9 amu^½ Å in mass-weighted distance, and give 0.49 eV to phonons, so the emission peaks at 1.32 eV. Of that relaxation, 0.16 eV is the correction for the cell's size, mostly for the ions' polarisation beyond it. The motion and its forces are only those within the cell. By the forces that set off that motion, the phonons' mean energy is 68 meV, and so the Huang–Rhys factor is 7.2. That makes the band 0.43 eV wide at half its height in the cold, and 0.46 eV at 300 K. The two states' parabolas cross 0.89 eV up, which is the classical barrier to capture without light. Any error in HSE06's gap passes into these energies. This capture is at the level (0/−1), 1.08 eV above the valence-band top and 1.81 eV below the conduction-band bottom. That isn't among the levels above, since the state at a charge of 0 misses being stable by 0.43 eV where it comes nearest. In that state, with one unpaired electron and 69% of the atoms' spin on one Cu, two S and one H, it has 1 Cu at 1.55 Å. Stiff modes rule the phonons' mean energy, and far softer ones the atoms' motion, so that Huang–Rhys factor can't be trusted. In our tests in GaN, this method's emission peaks were 0.15 to 0.9 eV too low.", "Much of the conduction-band bottom lies on La, whose 4f levels r²SCAN misplaces, so the defect's levels are less sure than usual."]}, "run_times": {"this_property": ["Our DFT code, r²SCAN single point (8 atoms, 64 k-points): 6 s on 4 vCPUs (AMD EPYC).", "Our DFT code, HSE06 single point (8 atoms, 64 k-points): 16 s on 16 vCPUs (AMD EPYC).", "Our DFT code, r²SCAN single point with band energies (8 atoms, 128 k-points, bands at 4 k-points): 6 s on 4 vCPUs (AMD EPYC).", "Our DFT code, r²SCAN DFPT Γ-point phonons, permittivity and Born charges with their ground state (8 atoms, 100 k-points, further k-points of its own for the field's response): 33 s on 16 vCPUs (AMD EPYC).", "pydefect, finite-size charge corrections, 14 runs: 2 to 3 s each on 4 vCPUs (AMD EPYC), summing to 38 s.", "Its runs, timed or not, include those on the perfect crystal, and any on an element, but not those behind its hull of competing phases."]}}